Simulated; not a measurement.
{"case": "W in place of Mo at the interface of MoSi₂(110) on Si(001)", "method": "The results below are calculated by density functional theory, and not measured. Each follows the name of its functional. The learned potential PET-MAD relaxed 218 starting structures. From its lowest, r²SCAN in our DFT code (PAW, 500 eV, Gaussian smearing of 0.1 eV) relaxed 12 to 0.02 eV/Å on a shifted 3×2 k-mesh, and gave the listed sites' values on 6×4. The slab has a dipole correction. Its two ends are held, at the distance that PET-MAD's relaxation or else the clean cell gave, unless r²SCAN's stress across it was over 0.3 GPa and so reset that. HSE06, also in our DFT code, ran on the whole cell at r²SCAN's structures. Its value is its difference from r²SCAN on 3×2, added to r²SCAN's. Taking that on 2×1 instead moves the energies and shifts that are given by up to 0.01 eV. Band edges are the bulk crystal's in the same functional, placed in the cell by the potential at its atoms. For the lower density, only each region's lowest site, and any undistorted rival of a distorted one, were relaxed again by r²SCAN in a wider cell, with spin where they had it and values on 2×3. The meshes leave a change of under about 0.03 eV between the densities unresolved. A site has spin only where a moment is given. Nothing has spin–orbit coupling.", "check_against_measurements": "This method failed its check against measurements: r²SCAN missed 14 segregation and partition energies at silicides and germanides by 0.46 eV (root mean square), against 0.28 eV for guessing zero, though nearly all of those rest on one study each and about half weren't at equilibrium. Its shifts at the lowest site missed 22 measured changes in the effective barrier, mostly at unknown densities of dopant, by 0.26 eV, against 0.29 eV for guessing no change, and had the right sign for only 11 of the 15 that were 0.1 eV or more. No measurement tested the segregation energy from the semiconductor's interior, which site is lowest, the barriers themselves, or any value in HSE06 or at the lower density.", "numerical_checks": "In 24 cases at contacts, r²SCAN single points in VASP came within 0.08 eV of our DFT code's for one segregation energy each and any shift, and a finer k-mesh moved those by up to 0.04 eV. A longer search found no lower site for that energy but for a form of Se in Si that only a dense sheet can take. A slab thinner by a fifth moved four dopants' energies at one contact by up to 0.07 eV from the semiconductor's interior and 0.13 eV from the metal's.", "limits": "This is one ordered interface at 0 K, with one dopant atom in each cell. It has no steps, dislocations, vacancies, clusters or second phases, which can dominate a real sample, and nothing tests whether so much of the dopant would dissolve.", "interface": "Calculated figures here are r²SCAN's, unless another method is named. MoSi₂ (C11b, space group I4/mmm, with a = 3.20 and c = 7.82 Å before straining) is laid with its (110) face on Si(001), and its [1 −1 1] direction along the semiconductor's [1 1 0]. The semiconductor has r²SCAN's own lattice, and the contact is strained to fit it, by +2.3% along that direction and −1.8% across it. This orientation was picked because it fits a small cell, and needn't be the one in which a real film grows. The Si ends in a plane of 6 Si, with 2 bonds between those atoms. The next plane has 2 Si, and the one over it 10 Si and 5 Mo. At the interface, 2 Si lie off the contact's own sites, and are counted with it. The bonds from the semiconductor to the contact, up to 1.2 times the sum of the covalent radii, are 8 Si–Si of 2.41 to 2.62 Å and 6 Si–Mo of 2.50 to 2.71 Å. The slab has 29 Å of the semiconductor under 15 Å of the contact. The contact's far face is held on the strained crystal's sites, and is bare. Hydrogen closes every bond of the semiconductor's far face. The learned potential PET-MAD searched over where each crystal ends and how the two lie, with single atoms of Mo and Si added or removed, and r²SCAN relaxed 10 of its lowest structures. The lowest of those was taken. Short anneals with that potential then found no lower arrangement of the same atoms, and in r²SCAN another is only 0.15 eV higher. The search may have missed a lower structure, and kept only abrupt ones, so any mixing or further reaction of the two crystals is left out. The structure wasn't compared with a measured one.", "definitions": "The segregation energy is that of the cell with W on the lowest site found at the interface, less that with it on the lowest found in one side's interior, both in place of Mo. It is negative where the dopant prefers the interface, which reaches from about 3.7 Å under the boundary to 3.2 Å over it. The boundary is the height at which Si, below, meets MoSi₂. The energies in sites count from that lowest site at the interface. Every cell is neutral and has one dopant, so in an interior too the dopants form a sheet. Its carriers can pass to the other side, 1 to 2 nm away, so that reference isn't a bulk crystal's at a set Fermi level. The shift is the doped cell's barrier for electrons less the clean cell's, from the electrostatic potential at the deep atoms of each side, so that it includes any band bending in the first 1 to 2 nm. The barrier for holes changes by as much the other way. A barrier lies between the Fermi level and a band edge of bulk Si, and is negative where the Fermi level is in that band. W was also tried in place of Si or as an interstitial, with DFT only where the potential put that near the lowest. Sites that replace different atoms are compared at the chemical potentials that the crystals Si and MoSi₂ set.", "dopant_density_in_1e14_per_cm2": 1.12, "segregation_energy_eV": {"from the interior of MoSi₂": {"r2SCAN": -0.03, "HSE06": -0.04}}, "electron_barrier_shift_eV": {"r2SCAN": 0.0, "HSE06": -0.01}, "lowest_site_at_the_interface": {"relaxed_in": "r2SCAN", "place": "the second atomic layer of MoSi₂", "sort": "in place of Mo", "height_over_the_boundary_A": 2.1, "neighbours": "10 Si at 2.53 to 2.72 Å and 2 Mo at 3.15 to 3.19 Å", "replaces_atom": 182}, "barriers_eV": {"r2SCAN": {"clean": {"for electrons": 0.61, "for holes": 0.17}, "doped": {"for electrons": 0.61, "for holes": 0.17}}, "HSE06": {"clean": {"for electrons": 0.82, "for holes": 0.33}, "doped": {"for electrons": 0.81, "for holes": 0.34}}}, "at_a_lower_density_in_r2SCAN": {"dopant_density_in_1e14_per_cm2": 0.56, "segregation_energy_eV": {"from the interior of MoSi₂": -0.03}, "electron_barrier_shift_eV": 0.0, "neighbours_at_the_interface": "10 Si at 2.53 to 2.72 Å and 2 Mo at 3.15 to 3.19 Å"}, "over_all_sorts_of_site_in_r2SCAN": {"lowest_sort": {"at the interface": "in place of Mo", "inside Si": "as an interstitial", "inside MoSi₂": "in place of Mo"}, "segregation_energy_eV": {"from the interior of Si": -4.27, "from the interior of MoSi₂": -0.03}, "electron_barrier_shift_eV": 0.0}, "sites": [{"relaxed_in": "r2SCAN", "place": "the interior of Si", "sort": "as an interstitial", "height_over_the_boundary_A": -13.9, "neighbours": "10 Si at 2.44 to 2.75 Å", "counts_as_the_interface": false, "energy_eV": {"r2SCAN": 4.27}, "raises_the_upper_ends_levels_against_the_lowers_by_eV": {"r2SCAN": 0.22}}, {"relaxed_in": "r2SCAN", "place": "the second atomic layer of MoSi₂", "sort": "in place of Mo", "height_over_the_boundary_A": 2.0, "neighbours": "10 Si at 2.53 to 2.70 Å and 2 Mo at 3.18 to 3.25 Å", "replaces_atom": 146, "counts_as_the_interface": true, "energy_eV": {"r2SCAN": 0.03}, "electron_barrier_shift_eV": {"r2SCAN": 0.0}}, {"relaxed_in": "r2SCAN", "place": "the second atomic layer of MoSi₂", "sort": "in place of Mo", "height_over_the_boundary_A": 2.0, "neighbours": "10 Si at 2.54 to 2.86 Å and 2 Mo at 3.18 to 3.21 Å", "replaces_atom": 164, "counts_as_the_interface": true, "energy_eV": {"r2SCAN": 0.01, "HSE06": -0.01}, "electron_barrier_shift_eV": {"r2SCAN": 0.0, "HSE06": 0.0}}, {"relaxed_in": "r2SCAN", "place": "the second atomic layer of MoSi₂", "sort": "in place of Mo", "height_over_the_boundary_A": 2.1, "neighbours": "10 Si at 2.53 to 2.72 Å and 2 Mo at 3.15 to 3.19 Å", "replaces_atom": 182, "counts_as_the_interface": true, "energy_eV": {"r2SCAN": 0.0, "HSE06": 0.0}, "electron_barrier_shift_eV": {"r2SCAN": 0.0, "HSE06": -0.01}}, {"relaxed_in": "r2SCAN", "place": "the second atomic layer of MoSi₂", "sort": "in place of Mo", "height_over_the_boundary_A": 2.1, "neighbours": "10 Si at 2.51 to 2.72 Å and 2 Mo at 3.11 to 3.14 Å", "replaces_atom": 155, "counts_as_the_interface": true, "energy_eV": {"r2SCAN": 0.02}, "electron_barrier_shift_eV": {"r2SCAN": 0.0}}, {"relaxed_in": "r2SCAN", "place": "the interior of MoSi₂", "sort": "in place of Mo", "height_over_the_boundary_A": 8.8, "neighbours": "10 Si at 2.56 to 2.66 Å and 4 Mo at 3.18 to 3.19 Å", "replaces_atom": 193, "counts_as_the_interface": false, "energy_eV": {"r2SCAN": 0.03, "HSE06": 0.04}}], "change_in_an_electrons_potential_energy": {"about": "In r²SCAN, with the dopant on that lowest site: the median over the other atoms in slices of 4 Å, against the deep atoms of Si.", "height_over_the_boundary_A": [-29, -26, -22, -18, -14, -10, -6, -2, 2, 5, 10, 14], "eV": [0.0, 0.0, 0.0, 0.0, 0.0, 0.0, 0.0, 0.0, 0.0, 0.0, 0.0, 0.0]}, "structures": {"about": "Cartesian positions in Å, both relaxed in r²SCAN. The doped one has the lowest site at the interface, and began from PET-MAD's relaxed structure. Atoms count from 1.", "cell": [[-7.6993, 0.0, 0.0], [-3.8496, -11.5489, 0.0], [0.0, 0.0, 58.7172]], "boundary_z": 36.64, "held_atoms": [1, 2, 9, 10, 17, 18, 25, 26, 33, 34, 41, 42, 49, 50, 51, 52, 53, 54, 55, 56, 57, 58, 59, 60, 198, 199, 200, 201, 202, 203, 210, 211, 212, 213, 214, 215, 222, 223, 224, 225, 226, 227, 234, 235, 236, 237, 238, 239, 246, 247, 248, 249, 250, 251], "clean": ["Si -3.856 -9.312 7.873", "Si -5.780 -1.961 9.158", "Si -5.780 -0.032 10.518", "Si -3.855 -3.843 11.878", "Si -3.855 -1.918 13.239", "Si -1.930 -5.771 14.599", "Si -1.930 -3.846 15.961", "Si -7.704 -7.695 17.320", "Si -3.856 -5.462 7.873", "Si -9.630 -9.660 9.159", "Si -9.630 -7.731 10.518", "Si -7.705 -11.543 11.878", "Si -7.705 -9.618 13.238", "Si -1.930 -1.921 14.600", "Si -5.779 -11.545 15.961", "Si -7.704 -3.846 17.322", "Si -7.705 -9.312 7.873", "Si -1.931 -1.961 9.158", "Si -1.931 -0.032 10.518", "Si -7.705 -3.843 11.878", "Si -7.705 -1.918 13.239", "Si -5.780 -5.771 14.599", "Si -5.780 -3.846 15.961", "Si -3.855 -7.696 17.321", "Si -7.705 -5.462 7.873", "Si -5.781 -9.660 9.159", "Si -5.780 -7.731 10.518", "Si -3.855 -11.543 11.878", "Si -3.855 -9.618 13.238", "Si -5.780 -1.921 14.600", "Si -9.629 -11.545 15.961", "Si -3.855 -3.846 17.322", "Si -7.705 -1.613 7.873", "Si -5.780 -5.810 9.159", "Si -5.780 -3.881 10.518", "Si -3.855 -7.693 11.878", "Si -3.855 -5.768 13.238", "Si -9.629 -9.621 14.599", "Si -9.630 -7.696 15.960", "Si -7.704 -11.544 17.322", "Si -3.856 -1.613 7.873", "Si -9.630 -5.810 9.159", "Si -1.930 -3.881 10.518", "Si -7.705 -7.693 11.878", "Si -7.705 -5.768 13.238", "Si -5.780 -9.621 14.599", "Si -5.780 -7.696 15.959", "Si -3.854 -11.544 17.322", "H -3.856 -7.839 7.670", "H -3.856 -9.879 6.500", "H -3.855 -6.029 6.500", "H -3.856 -3.989 7.670", "H -7.705 -7.839 7.670", "H -7.705 -9.879 6.500", "H -7.705 -3.989 7.671", "H -7.705 -6.029 6.500", "H -7.705 -0.140 7.669", "H -7.705 -2.180 6.500", "H -3.856 -0.140 7.670", "H -3.856 -2.179 6.500", "Si -7.704 -5.772 18.683", "Si -5.779 -9.619 20.045", "Si -5.778 -7.695 21.409", "Si -3.854 -11.541 22.764", "Si -3.854 -9.621 24.134", "Si -5.785 -1.925 25.479", "Si -5.780 -0.010 26.845", "Si -3.849 -3.821 28.200", "Si -7.704 -1.921 18.682", "Si -5.779 -5.772 20.044", "Si -5.779 -3.847 21.402", "Si -3.854 -7.694 22.774", "Si -3.852 -5.767 24.134", "Si -9.625 -9.623 25.494", "Si -9.617 -7.693 26.849", "Si -3.863 -0.011 28.216", "Si -3.855 -5.772 18.683", "Si -9.629 -9.618 20.045", "Si -9.629 -7.695 21.410", "Si -7.705 -11.545 22.766", "Si -7.702 -9.623 24.131", "Si -1.932 -1.921 25.478", "Si -1.936 -0.008 26.852", "Si -7.713 -3.837 28.231", "Si -3.854 -1.920 18.682", "Si -1.930 -5.773 20.044", "Si -1.930 -3.847 21.402", "Si -7.702 -7.695 22.771", "Si -7.700 -5.766 24.128", "Si -5.780 -9.624 25.497", "Si -5.778 -7.690 26.848", "Si -0.005 -0.020 28.202", "Si -7.704 -9.618 18.683", "Si -1.929 -1.920 20.044", "Si -5.780 -11.544 21.404", "Si -7.704 -3.845 22.762", "Si -7.707 -1.919 24.118", "Si -5.779 -5.762 25.495", "Si -5.787 -3.834 26.859", "Si -3.848 -7.688 28.197", "Si -3.854 -9.619 18.683", "Si -5.779 -1.920 20.044", "Si -9.629 -11.543 21.404", "Si -3.854 -3.849 22.763", "Si -3.858 -1.925 24.121", "Si -1.922 -5.766 25.491", "Si -1.924 -3.835 26.847", "Si -7.695 -7.692 28.221", "Si -3.836 -1.923 29.603", "Si -1.973 -5.756 30.933", "Si -1.922 -3.853 32.334", "Si -7.795 -7.653 33.459", "Si -7.775 -5.882 34.981", "Si -6.288 -8.710 36.560", "Si -7.705 -9.632 29.564", "Si -1.915 -1.905 30.991", "Si -5.693 -11.505 32.349", "Si -7.692 -3.898 33.704", "Si -7.542 -2.010 35.078", "Si -5.976 -6.318 36.410", "Si -7.694 -1.919 29.611", "Si -5.763 -5.743 30.910", "Si -5.752 -3.871 32.350", "Si -4.010 -7.735 33.654", "Si -3.949 -5.806 35.091", "Si -9.625 -8.876 36.279", "Si -3.852 -9.633 29.526", "Si -5.756 -1.939 30.973", "Si -9.564 -11.528 32.285", "Si -3.821 -3.825 33.734", "Si -3.722 -1.792 35.027", "Si -9.705 -6.485 36.242", "Si -3.859 -5.746 29.537", "Si -9.650 -9.627 30.901", "Si -9.777 -7.708 32.252", "Si -7.647 -11.451 33.667", "Si -7.757 -9.443 34.928", "Si -1.781 -1.751 36.389", "Si -7.719 -5.766 29.590", "Si -5.757 -9.648 30.892", "Si -5.836 -7.704 32.189", "Si -7.574 -0.044 33.706", "Si -3.810 -9.670 35.106", "Si -5.587 -1.819 36.459", "Si -7.582 -3.050 38.649", "Mo -10.034 -7.574 38.612", "Si -8.727 -5.231 38.451", "Si -1.766 -1.847 40.937", "Mo -4.283 -6.435 40.936", "Si -3.026 -4.115 40.914", "Si -3.675 -0.670 43.191", "Mo -6.232 -5.285 43.190", "Si -4.949 -2.950 43.187", "Si -3.536 -5.362 38.739", "Mo -6.191 -9.890 38.767", "Si -4.864 -7.569 38.569", "Si -5.599 -4.145 40.949", "Mo -8.162 -8.740 40.895", "Si -6.857 -6.423 40.871", "Si -7.522 -2.990 43.167", "Mo -10.075 -7.588 43.182", "Si -8.795 -5.267 43.167", "Si -3.630 -9.902 38.716", "Mo -2.417 -2.957 38.682", "Si -1.130 -0.745 38.779", "Si -5.584 -8.735 40.898", "Mo -4.311 -1.810 40.958", "Si -6.887 -11.038 40.931", "Si -7.519 -7.608 43.149", "Mo -6.235 -0.658 43.192", "Si -8.792 -9.876 43.158", "Si -7.470 -7.570 38.577", "Mo -6.272 -0.667 38.702", "Si -8.763 -9.938 38.477", "Si -9.408 -6.447 40.850", "Mo -4.311 -11.044 40.942", "Si -3.007 -8.715 40.914", "Si -3.665 -5.300 43.170", "Mo -6.231 -9.895 43.188", "Si -4.942 -7.570 43.176", "Si -3.705 -0.643 38.687", "Mo -6.192 -5.267 38.728", "Si -5.084 -2.856 38.810", "Si -9.449 -11.054 40.876", "Mo -8.165 -4.115 40.942", "Si -6.892 -1.793 40.904", "Si -3.665 -9.913 43.171", "Mo -2.387 -2.968 43.197", "Si -1.095 -0.643 43.184", "Si -4.937 -10.931 36.826", "Si -4.473 -4.067 36.985", "Si -9.444 -11.068 45.432", "Mo -8.157 -4.126 45.445", "Si -6.870 -1.796 45.433", "Si -3.668 -9.914 47.696", "Mo -2.382 -2.969 47.702", "Si -1.094 -0.642 47.696", "Si -5.594 -8.762 49.956", "Mo -4.307 -1.814 49.956", "Si -6.870 -11.035 49.956", "Si -7.518 -7.607 52.217", "Mo -6.231 -0.659 52.217", "Si -8.794 -9.880 52.217", "Si -1.745 -1.833 45.438", "Mo -4.306 -6.435 45.447", "Si -3.021 -4.109 45.437", "Si -3.670 -0.676 47.697", "Mo -6.232 -5.280 47.701", "Si -4.945 -2.953 47.697", "Si -9.443 -11.072 49.956", "Mo -8.156 -4.124 49.956", "Si -6.870 -1.796 49.956", "Si -3.668 -9.917 52.217", "Mo -2.382 -2.969 52.217", "Si -1.095 -0.641 52.217", "Si -9.442 -6.452 45.432", "Mo -4.308 -11.051 45.446", "Si -3.017 -8.724 45.429", "Si -3.669 -5.297 47.697", "Mo -6.232 -9.898 47.702", "Si -4.944 -7.572 47.696", "Si -5.594 -4.143 49.956", "Mo -8.156 -8.744 49.956", "Si -6.870 -6.415 49.956", "Si -7.518 -2.988 52.217", "Mo -10.081 -7.589 52.217", "Si -8.794 -5.261 52.217", "Si -5.596 -4.145 45.436", "Mo -8.155 -8.744 45.442", "Si -6.871 -6.419 45.432", "Si -7.519 -2.987 47.696", "Mo -10.081 -7.589 47.701", "Si -8.794 -5.263 47.695", "Si -1.744 -1.833 49.956", "Mo -4.307 -6.434 49.956", "Si -3.020 -4.106 49.956", "Si -3.668 -0.678 52.217", "Mo -6.231 -5.279 52.217", "Si -4.944 -2.951 52.217", "Si -5.593 -8.759 45.435", "Mo -4.308 -1.815 45.451", "Si -6.869 -11.033 45.438", "Si -7.519 -7.606 47.695", "Mo -6.232 -0.659 47.701", "Si -8.794 -9.881 47.695", "Si -9.443 -6.452 49.956", "Mo -4.307 -11.053 49.956", "Si -3.020 -8.725 49.956", "Si -3.668 -5.297 52.217", "Mo -6.231 -9.899 52.217", "Si -4.944 -7.570 52.217"], "doped": ["Si -3.856 -9.312 7.861", "Si -5.780 -1.961 9.146", "Si -5.781 -0.032 10.506", "Si -3.856 -3.843 11.867", "Si -3.856 -1.918 13.228", "Si -1.931 -5.770 14.589", "Si -1.931 -3.846 15.951", "Si -7.706 -7.695 17.310", "Si -3.856 -5.462 7.861", "Si -9.630 -9.660 9.147", "Si -9.630 -7.731 10.506", "Si -7.706 -11.543 11.867", "Si -7.706 -9.618 13.227", "Si -1.931 -1.921 14.590", "Si -5.781 -11.544 15.951", "Si -7.706 -3.846 17.313", "Si -7.705 -9.312 7.861", "Si -1.931 -1.961 9.146", "Si -1.931 -0.032 10.506", "Si -7.705 -3.843 11.867", "Si -7.706 -1.918 13.228", "Si -5.781 -5.770 14.589", "Si -5.781 -3.846 15.951", "Si -3.857 -7.695 17.311", "Si -7.705 -5.462 7.861", "Si -5.781 -9.660 9.147", "Si -5.781 -7.731 10.506", "Si -3.856 -11.543 11.866", "Si -3.856 -9.618 13.227", "Si -5.781 -1.921 14.590", "Si -9.631 -11.544 15.950", "Si -3.856 -3.845 17.313", "Si -7.705 -1.613 7.861", "Si -5.780 -5.810 9.147", "Si -5.780 -3.881 10.507", "Si -3.856 -7.693 11.867", "Si -3.856 -5.768 13.227", "Si -9.631 -9.620 14.588", "Si -9.631 -7.695 15.949", "Si -7.706 -11.543 17.312", "Si -3.856 -1.613 7.861", "Si -9.630 -5.810 9.147", "Si -1.931 -3.881 10.507", "Si -7.705 -7.693 11.867", "Si -7.706 -5.768 13.227", "Si -5.781 -9.620 14.588", "Si -5.781 -7.695 15.949", "Si -3.856 -11.544 17.312", "H -3.856 -7.839 7.659", "H -3.856 -9.879 6.488", "H -3.855 -6.029 6.488", "H -3.856 -3.989 7.658", "H -7.705 -7.839 7.658", "H -7.705 -9.879 6.488", "H -7.705 -3.989 7.659", "H -7.705 -6.029 6.488", "H -7.705 -0.140 7.658", "H -7.705 -2.180 6.488", "H -3.856 -0.140 7.659", "H -3.856 -2.179 6.488", "Si -7.706 -5.772 18.673", "Si -5.782 -9.618 20.036", "Si -5.780 -7.694 21.400", "Si -3.857 -11.540 22.756", "Si -3.857 -9.620 24.126", "Si -5.788 -1.923 25.471", "Si -5.783 -0.008 26.837", "Si -3.852 -3.819 28.193", "Si -7.706 -1.920 18.673", "Si -5.782 -5.772 20.035", "Si -5.781 -3.846 21.393", "Si -3.857 -7.693 22.765", "Si -3.855 -5.766 24.126", "Si -9.628 -9.622 25.486", "Si -9.620 -7.692 26.842", "Si -3.866 -0.009 28.209", "Si -3.857 -5.771 18.673", "Si -9.631 -9.617 20.036", "Si -9.631 -7.694 21.401", "Si -7.707 -11.544 22.757", "Si -7.705 -9.622 24.122", "Si -1.935 -1.919 25.470", "Si -1.940 -0.007 26.844", "Si -7.716 -3.835 28.224", "Si -3.856 -1.920 18.673", "Si -1.932 -5.772 20.035", "Si -1.932 -3.846 21.393", "Si -7.705 -7.694 22.763", "Si -7.703 -5.765 24.120", "Si -5.783 -9.622 25.489", "Si -5.782 -7.689 26.841", "Si -0.009 -0.019 28.195", "Si -7.706 -9.618 18.673", "Si -1.932 -1.920 20.034", "Si -5.782 -11.543 21.395", "Si -7.707 -3.844 22.753", "Si -7.710 -1.917 24.110", "Si -5.782 -5.760 25.487", "Si -5.790 -3.832 26.851", "Si -3.851 -7.687 28.190", "Si -3.856 -9.619 18.674", "Si -5.781 -1.919 20.034", "Si -9.631 -11.542 21.395", "Si -3.856 -3.848 22.754", "Si -3.861 -1.924 24.113", "Si -1.925 -5.765 25.484", "Si -1.927 -3.834 26.839", "Si -7.699 -7.690 28.214", "Si -3.840 -1.920 29.596", "Si -1.976 -5.754 30.926", "Si -1.925 -3.850 32.326", "Si -7.801 -7.654 33.452", "Si -7.784 -5.880 34.968", "Si -6.283 -8.714 36.550", "Si -7.710 -9.630 29.559", "Si -1.919 -1.903 30.984", "Si -5.698 -11.503 32.343", "Si -7.694 -3.894 33.696", "Si -7.543 -2.007 35.072", "Si -5.992 -6.317 36.402", "Si -7.697 -1.917 29.605", "Si -5.767 -5.741 30.903", "Si -5.754 -3.869 32.344", "Si -4.016 -7.728 33.651", "Si -3.953 -5.798 35.091", "Si -9.631 -8.872 36.274", "Si -3.856 -9.632 29.519", "Si -5.760 -1.936 30.967", "Si -9.569 -11.525 32.281", "Si -3.821 -3.822 33.728", "Si -3.722 -1.789 35.022", "Si -9.708 -6.482 36.238", "Si -3.862 -5.745 29.530", "Si -9.655 -9.625 30.895", "Si -9.784 -7.705 32.246", "Si -7.651 -11.449 33.663", "Si -7.762 -9.441 34.924", "Si -1.780 -1.753 36.385", "Si -7.723 -5.764 29.583", "Si -5.761 -9.646 30.887", "Si -5.840 -7.701 32.183", "Si -7.580 -0.039 33.702", "Si -3.820 -9.664 35.105", "Si -5.587 -1.818 36.455", "Si -7.585 -3.051 38.640", "Mo -10.037 -7.575 38.610", "Si -8.733 -5.232 38.442", "Si -1.770 -1.848 40.936", "Mo -4.287 -6.434 40.934", "Si -3.028 -4.115 40.913", "Si -3.677 -0.669 43.190", "Mo -6.234 -5.285 43.188", "Si -4.951 -2.949 43.187", "Si -3.541 -5.364 38.736", "Mo -6.195 -9.888 38.762", "Si -4.865 -7.572 38.565", "Si -5.601 -4.141 40.950", "Mo -8.165 -8.740 40.896", "Si -6.862 -6.424 40.872", "Si -7.524 -2.989 43.166", "Mo -10.078 -7.588 43.181", "Si -8.797 -5.267 43.165", "Si -3.632 -9.903 38.714", "Mo -2.420 -2.958 38.679", "Si -1.134 -0.746 38.779", "Si -5.587 -8.735 40.896", "Mo -4.314 -1.809 40.958", "Si -6.891 -11.037 40.929", "Si -7.522 -7.608 43.149", "Mo -6.238 -0.658 43.191", "Si -8.794 -9.876 43.157", "Si -7.473 -7.573 38.573", "Mo -6.276 -0.670 38.700", "Si -8.766 -9.937 38.476", "Si -9.412 -6.447 40.848", "Mo -4.314 -11.044 40.940", "Si -3.010 -8.715 40.913", "Si -3.667 -5.300 43.169", "Mo -6.233 -9.895 43.186", "Si -4.944 -7.570 43.175", "Si -3.709 -0.644 38.685", "W -6.196 -5.267 38.719", "Si -5.083 -2.855 38.810", "Si -9.452 -11.054 40.874", "Mo -8.168 -4.114 40.940", "Si -6.896 -1.793 40.901", "Si -3.668 -9.913 43.170", "Mo -2.390 -2.968 43.196", "Si -1.098 -0.643 43.183", "Si -4.936 -10.934 36.827", "Si -4.484 -4.071 36.981", "Si -9.446 -11.068 45.432", "Mo -8.159 -4.126 45.444", "Si -6.872 -1.796 45.432", "Si -3.669 -9.914 47.695", "Mo -2.383 -2.969 47.702", "Si -1.095 -0.641 47.696", "Si -5.594 -8.762 49.956", "Mo -4.307 -1.814 49.956", "Si -6.870 -11.035 49.956", "Si -7.518 -7.607 52.217", "Mo -6.231 -0.659 52.217", "Si -8.794 -9.880 52.217", "Si -1.747 -1.832 45.438", "Mo -4.308 -6.435 45.446", "Si -3.023 -4.109 45.437", "Si -3.671 -0.675 47.697", "Mo -6.233 -5.280 47.701", "Si -4.946 -2.953 47.697", "Si -9.443 -11.072 49.956", "Mo -8.156 -4.124 49.956", "Si -6.870 -1.796 49.956", "Si -3.668 -9.917 52.217", "Mo -2.382 -2.969 52.217", "Si -1.095 -0.641 52.217", "Si -9.444 -6.452 45.431", "Mo -4.309 -11.051 45.445", "Si -3.019 -8.724 45.428", "Si -3.670 -5.297 47.697", "Mo -6.233 -9.898 47.701", "Si -4.945 -7.572 47.696", "Si -5.594 -4.143 49.956", "Mo -8.156 -8.744 49.956", "Si -6.870 -6.415 49.956", "Si -7.518 -2.988 52.217", "Mo -10.081 -7.589 52.217", "Si -8.794 -5.260 52.217", "Si -5.598 -4.145 45.435", "Mo -8.157 -8.744 45.441", "Si -6.873 -6.419 45.431", "Si -7.520 -2.987 47.695", "Mo -10.082 -7.589 47.700", "Si -8.795 -5.262 47.694", "Si -1.744 -1.833 49.956", "Mo -4.307 -6.434 49.956", "Si -3.020 -4.106 49.956", "Si -3.668 -0.678 52.217", "Mo -6.231 -5.279 52.217", "Si -4.944 -2.951 52.217", "Si -5.595 -8.759 45.434", "Mo -4.310 -1.814 45.450", "Si -6.871 -11.033 45.437", "Si -7.520 -7.606 47.695", "Mo -6.233 -0.659 47.701", "Si -8.795 -9.881 47.695", "Si -9.443 -6.452 49.956", "Mo -4.307 -11.053 49.956", "Si -3.020 -8.725 49.956", "Si -3.668 -5.297 52.217", "Mo -6.231 -9.898 52.217", "Si -4.944 -7.570 52.217"]}, "run_times": ["r²SCAN relaxation in our DFT code, 13 runs (251 to 252 atoms): 287 to 635 s each on 16 vCPUs (AMD EPYC).", "search of the dopant's sites with the learned potential PET-MAD (251 atoms): 1,240 s on 16 vCPUs (AMD EPYC).", "r²SCAN single point in our DFT code, 10 runs (2 to 251 atoms): 3 to 209 s each on 16 vCPUs (AMD EPYC).", "r²SCAN single point in our DFT code, 11 runs (251 to 502 atoms): 242 to 536 s each on 32 vCPUs (AMD EPYC).", "run in our DFT code that needed a larger machine (252 atoms): 401 s on 16 vCPUs (AMD EPYC).", "HSE06 single point in our DFT code, 8 runs (251 atoms): 147 to 508 s each on 32 vCPUs (AMD EPYC).", "r²SCAN relaxation in our DFT code, 3 runs (502 atoms): 795 to 945 s each on 32 vCPUs (AMD EPYC).", "r²SCAN band edges of a bulk crystal in our DFT code, 2 runs (2 atoms): 5 s each on 16 vCPUs (AMD EPYC).", "HSE06 band edges of a bulk crystal in our DFT code (2 atoms): 7 s on 16 vCPUs (AMD EPYC)."]}